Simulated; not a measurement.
{"formula": "C4H16Cd2O15S", "space_group": "C2/c", "property": "spin–orbit splittings at the band edges", "method": {"name": "r²SCAN with spin–orbit coupling", "program": "dft", "known_error": "In our tests on 11 semiconductors with no atom heavier than tellurium, r²SCAN's split-off energies were typically 5% under the measured ones (in Carrier and Wei, arXiv:cond-mat/0403409), while its gaps are usually too narrow, and its spin splittings have had only one test against measurement (Sakano et al., arXiv:1205.3005)."}, "notes": ["The bands, and so the gap, were made self-consistent with spin–orbit coupling, with no atom moved.", "The crystal has an inversion, which with time reversal keeps every level twofold, so no band's spins are split.", "Coordinates of k are in the reciprocal axes of the conventional cell.", "The remaining notes are on the crystal's structure and ground state.", "The gap in r²SCAN+rVV10 is typically 20 to 30% too narrow, by our tests."], "caution": "The crystal's structure or ground state is in some doubt; see the notes after the results.", "structure": {"cell": {"a": 12.927, "b": 8.439, "c": 13.576, "beta": 106.58}, "sites": [["Cd", "8f", 0.2252, 0.1163, 0.1712], ["H", "8f", 0.053, 0.3471, 0.2373], ["H", "8f", 0.0406, 0.2033, 0.5069], ["H", "8f", 0.0656, 0.4416, 0.8354], ["H", "8f", 0.078, 0.2554, 0.8496], ["H", "8f", 0.1128, -0.009, 0.4512], ["H", "8f", 0.1573, 0.272, 0.4773], ["H", "8f", 0.1354, 0.3392, 0.0013], ["H", "8f", 0.1526, 0.4298, 0.1053], ["C", "8f", 0.1285, 0.1913, 0.5272], ["C", "8f", 0.1752, 0.2452, 0.6368], ["O", "4e", 0, 0.4206, 0.25], ["O", "8f", 0.023, 0.077, 0.8428], ["O", "8f", 0.0939, 0.1278, 0.2545], ["O", "8f", 0.1149, 0.3574, 0.8722], ["O", "8f", 0.1602, 0.0327, 0.5163], ["O", "8f", 0.143, 0.3233, 0.0748], ["O", "8f", 0.1583, 0.3858, 0.6592], ["O", "8f", 0.2305, 0.1504, 0.7031], ["S", "4e", 0, 0.0249, 0.25]], "relaxed_in": "r²SCAN+rVV10", "starting_structure": "a measured one from the Crystallography Open Database"}, "values": {"r²SCAN_gap_without_the_coupling_eV": 5.22, "r²SCAN_gap_with_the_coupling_eV": 5.22, "valence_top_at": "zone-boundary point k = (1, 0, 0)", "conduction_bottom_at": "Γ", "valence_spin_splitting_meV": 0, "valence_spin_splitting_coefficient_α_eV_Å": 0, "conduction_spin_splitting_meV": 0, "conduction_spin_splitting_coefficient_α_eV_Å": 0}, "ground_state": {"method": "r²SCAN+rVV10", "program": "dft", "energy_above_hull_meV_per_atom": 72, "magnetic_order": "none"}, "notes_on_the_results": {"notes": ["Without the coupling, neither edge is a threefold level that lies clear of the other bands, so no split-off energy is given.", "The remaining notes are on the crystal's structure and ground state.", "The crystal's relaxation moved far from the starting structure.", "Its volume ends 7% smaller than in the measured structure from which it began. The calculation leaves out thermal and zero-point expansion."]}, "run_times": {"this_property": ["r²SCAN single point, 2 runs (76 atoms): 12 s (18 k-points) and 20 s (64 k-points) on 16 vCPUs (AMD EPYC).", "r²SCAN single point with band energies, 2 runs (76 atoms, 18 k-points): 13 s (bands at 10 k-points) and 36 s (bands at 51 k-points) on 16 vCPUs (AMD EPYC).", "r²SCAN+SOC single point with band energies (76 atoms, 18 k-points, with a search for the band edges over many further k-points): 40 s on 16 vCPUs (AMD EPYC).", "Together these used 32 vCPU-minutes."]}}